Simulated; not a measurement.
{"formula": "MgSiN2", "space_group": "Pna2_1", "property": "self-trapping of a carrier as a small polaron", "of": {"carrier": "electron"}, "method": {"name": "r²SCAN supercell at one k-point, searched from several distortions in PBEsol, with the carrier's self-interaction avoided by taking its energy from an orbital of the distorted, neutral cell and its forces from a run with a twentieth of it, and corrected for the cell's size", "program": "VASP 6.6.1, with our DFT code for the permittivities, and pydefect 0.10.1 for the correction", "known_error": "In 34 cases in oxides and halides, of which only three were free holes, it agreed with measurement on whether a carrier traps itself."}, "notes": ["A starting distortion around a single atom was calculated for Si and Mg, and for no other element.", "The remaining notes are on the crystal's structure and ground state.", "The gap in r²SCAN is typically 20 to 30% too narrow, by our tests."], "caution": "The crystal's structure or ground state is in some doubt; see the notes after the results.", "structure": {"cell": {"a": 5.271, "b": 6.454, "c": 4.985}, "sites": [["Mg", "4a", 0.0846, 0.1228, 0], ["Si", "4a", 0.0701, 0.6255, 0.0124], ["N", "4a", 0.0484, 0.5953, 0.3594], ["N", "4a", 0.1094, 0.1557, 0.423]], "relaxed_in": "r²SCAN", "starting_structure": "a calculated one from the Materials Project"}, "values": {"trapping_energy_eV": 0.0}, "ground_state": {"method": "r²SCAN", "program": "our DFT code", "energy_above_hull_meV_per_atom": 0, "magnetic_order": "none"}, "notes_on_the_results": {"notes": ["The supercell has 64 atoms, and its images lie 9.7 Å apart. In that cell, at one mean-value k-point, away from Γ, VASP relaxed three starting distortions with PBEsol, in which none bound the electron, and then the likeliest of them with r²SCAN. In r²SCAN, at that k-point, the undistorted cell's lowest empty orbital is 34% on Si, 34% on N and 32% on Mg, counting only what lies within spheres about the atoms, which would miss much of it if it is s-like. The electron's level is the energy of the lowest empty orbital of the distorted, neutral cell.", "A localised electron is only metastable, and costs 0.38 eV more than a free one at the conduction-band bottom. So the trapping energy is given as 0. Its level lies 1.21 eV below that edge, and the distortion costs 1.59 eV.", "16% of its orbital is on one N, with 15% on one Si, 22% in all on two more N and 6% on one Mg nearby. The first N's 2 bonds to Si, of 1.76 Å, change by between −0.04 and +0.03 Å, and its 2 bonds to Mg, of 2.11 Å, change by between −0.07 and +0.03 Å. The N moves 0.20 Å relative to those neighbours.", "These energies already include pydefect's correction for the cell's small size, mostly for the ions' polarisation beyond it. It lowers the electron's energy by 0.28 eV and deepens its level by 0.56 eV, but those parts depend on the supercell, and only the totals belong to the crystal. The correction uses a high-frequency permittivity of 4.0 to 4.1 by axis, and a static permittivity of 7.5 to 9.3 by axis.", "The remaining notes are on the crystal's structure and ground state.", "Learned potentials relaxed some other structures of this formula and put them higher, and DFT didn't calculate them, so one may still be lower."]}, "run_times": {"this_property": ["Our DFT code, r²SCAN single point (16 atoms, 72 k-points): 8 s on 4 vCPUs (Intel Xeon).", "Our DFT code, r²SCAN DFPT Γ-point phonons, permittivity and Born charges with their ground state (16 atoms, 72 k-points, 288-point k-mesh for the field's response in a reduced basis): 4.5 min on 16 vCPUs (AMD EPYC).", "pydefect, finite-size charge corrections: 3 s on 4 vCPUs (Intel Xeon)."]}}